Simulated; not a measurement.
{"formula": "CuCd2GaS4", "space_group": "Cm", "property": "dielectric response", "method": {"name": "r²SCAN perturbation theory, at 0 K", "program": "dft", "known_error": "In our tests against measurements, in r²SCAN, electronic permittivities were typically 5% off (81 crystals)."}, "notes": ["The remaining notes are on the crystal's structure and ground state.", "r²SCAN puts Cu's and Ag's filled d levels too high, so such a compound's gap is typically 0.6 to 1.1 eV too narrow, and can close."], "caution": "Some of these results are doubtful; see the notes after them.", "structure": {"cell": {"a": 14.671, "b": 3.923, "c": 6.804, "beta": 116.66}, "sites": [["Cu", "2a", 0, 0, 0], ["Cd", "2a", 0.2404, 0, 0.8885], ["Cd", "2a", 0.744, 0, 0.4193], ["Ga", "2a", 0.4957, 0, 0.4688], ["S", "2a", 0.045, 0, 0.6993], ["S", "2a", 0.3212, 0, 0.3088], ["S", "2a", 0.5526, 0, 0.2066], ["S", "2a", 0.8247, 0, 0.8229]], "relaxed_in": "r²SCAN", "starting_structure": "a calculated one from the Alexandria database"}, "values": {"static_permittivity": null, "electronic_permittivity": null, "ionic_permittivity": null, "refractive_index": null, "principal_refractive_indices": null, "birefringence": null, "reflectance_below_the_gap": null, "electronic_polarisability_Å3_per_formula_unit": null, "static_permittivity_tensor": null, "electronic_permittivity_tensor": null, "born_charges_e": null, "infrared_active_frequencies_cm-1": null, "permittivity_that_each_adds": null, "other_optical_frequencies_cm-1": null, "highest_polar_longitudinal_frequency_cm-1": null}, "ground_state": {"method": "r²SCAN", "program": "dft", "energy_above_hull_meV_per_atom": 74, "magnetic_order": "none"}, "notes_on_the_results": {"notes": ["The k-mesh may be coarse for the vibrations. It wasn't refined further, since a small error in their forces would change the static permittivity by under 4%.", "The numbers that follow are only as calculated, and are too unsure to count as results. In r²SCAN the least direct gap is only 0.28 eV, under our limit of 0.3 eV, below which the response to a field may not be converged.", "Electronic permittivity ε∞, with the ions held: 7.61 along b, and from 7.12 to 7.39 in the plane of a and c, with a mean of 7.37. Well below the gap and above the vibrations, the mean gives a refractive index of 2.716, and the birefringence is 0.092. The least direct gap is only 0.28 eV in r²SCAN, whose gaps are usually too narrow, so the electronic permittivity and the figures that follow from it may be too large. In our tests r²SCAN's ε∞ was 7% above measurement in GaAs, but 29% in Cu₂O, whose band edge has d states.", "Born charges in e, as means over directions, with their range over an element's sites: Cu +0.93, Cd +2.08 to +2.13, Ga +2.63, S −2.11 to −1.75.", "Static permittivity, with the ions free and the cell held: 11.7 along b, and from 10.3 to 10.4 in the plane of a and c, with a mean of 10.8. Of the 3.44 that the ions add to the mean permittivity, 0.66 comes from the vibration at 216 cm⁻¹ (kinetic energy 73% S and 17% Cu), 0.52 from that at 240 cm⁻¹ (83% S and 12% Ga) and 0.42 from that at 252 cm⁻¹ (81% S and 16% Cd). The lowest vibration that adds 0.1 or more is at 114 cm⁻¹ (43% Cu, 22% S, 19% Ga and 17% Cd), and adds 0.29. The polar vibrations' mean frequency, weighted by what each adds and taken over inverse squares, is 180 cm⁻¹. That leaves out those under 50 cm⁻¹, which together add only 0.06.", "Optical vibrations at Γ, without the longitudinal shift, run from 47 to 341 cm⁻¹, and number 21. The lowest optical vibration's kinetic energy is 84% Cd and 15% S, and the highest one's 88% S and 11% Ga. With the field that a long polar wave brings, the highest frequency in any direction is 354 cm⁻¹, and that vibration's kinetic energy is 73% S and 25% Ga."]}, "run_times": {"this_property": ["r²SCAN DFPT Γ-point phonons, permittivity and Born charges with their ground state (8 atoms, 240 k-points, further k-points of its own for the field's response): 1.9 min on 16 vCPUs (AMD EPYC)."]}}